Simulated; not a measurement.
{"formula": "InAtBr2", "space_group": "C2/m", "property": "spin–orbit splittings at the band edges", "method": {"name": "r²SCAN with spin–orbit coupling", "program": "dft", "known_error": "In our tests on 11 semiconductors with no atom heavier than tellurium, r²SCAN's split-off energies were typically 5% under the measured ones (in Carrier and Wei, arXiv:cond-mat/0403409), while its gaps are usually too narrow, and its spin splittings have had only one test against measurement (Sakano et al., arXiv:1205.3005)."}, "notes": ["The bands, and so the gap, were made self-consistent with spin–orbit coupling, with no atom moved.", "The crystal has an inversion, which with time reversal keeps every level twofold, so no band's spins are split.", "Coordinates of k are in the reciprocal axes of the conventional cell.", "The remaining notes are on the crystal's structure and ground state.", "Nearly all the compounds of At from which the hull is built are copies of like elements' compounds, so a missing competing phase is likelier than usual.", "Spin–orbit coupling, left out unless a result names it, is strong in At. In our r²SCAN tests it raised four astatides' formation energies by 0.2 eV per At atom, lowered KAtF₄'s by as much, and narrowed the astatides' gaps by up to 0.9 eV.", "The gap of a halide in r²SCAN+rVV10 is typically 25 to 35% too narrow, by our tests.", "With spin–orbit coupling a gap in r²SCAN+rVV10 is usually too narrow, so it needn't be nearer the real one than the gap without."], "structure": {"cell": {"a": 6.785, "b": 12.531, "c": 6.784, "beta": 104.19}, "sites": [["In", "4g", 0, 0.1668, 0], ["At", "4i", 0.2297, 0, 0.2735], ["Br", "8j", 0.2283, 0.3193, 0.2346]], "relaxed_in": "r²SCAN+rVV10", "starting_structure": "a guess, made by putting other elements into another crystal's structure, with its cell estimated from like compounds, by learned potentials and a fit to DFT's volumes"}, "values": {"r²SCAN_gap_without_the_coupling_eV": 1.96, "r²SCAN_gap_with_the_coupling_eV": 1.41, "valence_top_at": "zone-boundary point k = (0, 1, 0)", "conduction_bottom_at": "Γ", "valence_spin_splitting_meV": 0, "valence_spin_splitting_coefficient_α_eV_Å": 0, "conduction_spin_splitting_meV": 0, "conduction_spin_splitting_coefficient_α_eV_Å": 0}, "ground_state": {"method": "r²SCAN+rVV10", "program": "dft", "energy_above_hull_meV_per_atom": 3, "magnetic_order": "none"}, "notes_on_the_results": {"notes": ["Without the coupling, neither edge is a threefold level that lies clear of the other bands, so no split-off energy is given."]}, "run_times": {"this_property": ["r²SCAN single point, 2 runs (8 atoms): 15 s (36 k-points) and 46 s (160 k-points) on 4 vCPUs (Intel Xeon).", "r²SCAN single point with band energies, 2 runs (8 atoms, 36 k-points): 25 s (bands at 18 k-points) and 37 s (bands at 64 k-points) on 4 vCPUs (Intel Xeon).", "r²SCAN+SOC single point with band energies (8 atoms, 36 k-points, with a search for the band edges over many further k-points): 89 s on 16 vCPUs (AMD EPYC).", "Together these used 32 vCPU-minutes."]}}